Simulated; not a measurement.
{"formula": "Ag2ZnSnTe3S", "space_group": "Cm", "property": "Seebeck coefficient against doping and temperature", "of": {"carriers": "electrons"}, "method": {"name": "Boltzmann equation at a constant relaxation time, on HSE06's bands with spin–orbit coupling, as our own script fitted them to its levels and r²SCAN's", "program": "The DFT code and BoltzTraP2 26.3.1", "known_error": "In our tests on five undoped semimetals at 300 K, it had the wrong sign in two, and missed the measured coefficients by 8 to 79 μV/K, while it gave another, Fe₂VAl, a false gap of about 1 eV. In later tests with the DFT code on ScAs and WSi₂, whose bands overlap by over 1 eV, it had the right signs, and missed their small coefficients by up to 7 μV/K. In our tests on 16 doped crystals with gaps under 1 eV in r²SCAN, it missed 66 measured coefficients by 20 μV/K in the median, and nine in ten by under 70."}, "notes": ["BoltzTraP2 interpolated the bands from 372 k-points that symmetry leaves distinct, and misses further points near the edges by about 2 meV.", "The undoped values hang on the gap, and the coefficient above all on the assumption that electrons and holes have the same relaxation time. At 300 K they hold only for a perfect crystal, since a real one's defects can outnumber so few carriers.", "Each mass is that of one parabolic band with as many electrons and the same conductivity or Seebeck coefficient. Those are of the electrons alone, and count the undoped crystal's own among them.", "The values without an axis are for grains of all orientations side by side. In so low a symmetry the axes are the conductivity's principal ones, which are found anew at each doping and temperature.", "While one sign of carrier conducts, the coefficient depends on how the relaxation time changes with energy, and not on its length. The second set of values has scattering in proportion to the density of states, which in doped crystals missed measurements by more, nearly always falling short, and sometimes had the wrong sign.", "Doping only moves the Fermi level in the static crystal's bands, which is crude at 10²¹ per cm³. Phonon drag and polarons are left out, and whether the crystal can be so doped or so heated isn't calculated.", "The remaining notes are on the crystal's structure and ground state.", "r²SCAN+rVV10 puts Cu's and Ag's filled d levels too high, so such a compound's gap is typically 0.6 to 1.1 eV too narrow, and can close."], "caution": "Some of these results are doubtful; see the notes after them.", "structure": {"cell": {"a": 8.418, "b": 8.656, "c": 7.628, "beta": 123.26}, "sites": [["Ag", "4b", 0, 0.2216, 0], ["Zn", "2a", 0.4659, 0, 0.4602], ["Sn", "2a", 0.9992, 0, 0.4731], ["Te", "2a", 0.6027, 0, 0.2151], ["Te", "4b", 0.1098, 0.262, 0.721], ["S", "2a", 0.1317, 0, 0.2521]], "relaxed_in": "r²SCAN+rVV10", "starting_structure": "a calculated one from the Open Quantum Materials Database"}, "values": {"net_doping_per_cm3": [1e+18, 1e+19, 1e+20, 1e+21], "seebeck_coefficient_microvolt_per_K": {"300 K": [-212, -97, -57, null], "600 K": [-329, -198, -108, null], "900 K": [-169, -261, -155, null]}, "seebeck_coefficient_with_scattering_by_density_of_states_microvolt_per_K": {"300 K": [-152, 0, 0, null], "600 K": [-235, -66, -3, null], "900 K": [-207, -128, -18, null]}, "seebeck_coefficient_by_axis_microvolt_per_K": {"best conducting": {"300 K": [-202, -92, -61, null], "600 K": [-302, -192, -118, null], "900 K": [-30, -236, -170, null]}, "second": {"300 K": [-221, -100, -55, null], "600 K": [-356, -206, -107, null], "900 K": [-347, -292, -154, null]}, "third": {"300 K": [-218, -101, -52, null], "600 K": [-336, -198, -95, null], "900 K": [-214, -254, -131, null]}}, "conductivity_over_relaxation_time_1e18_per_ohm_m_s": {"300 K": [0.23, 1.7, 9.9, null], "600 K": [0.18, 1.4, 9.3, null], "900 K": [0.46, 1.2, 8.3, null]}, "conductivity_over_relaxation_time_by_axis_1e18_per_ohm_m_s": {"best conducting": {"300 K": [0.29, 2.0, 11, null], "600 K": [0.22, 1.6, 11, null], "900 K": [0.64, 1.4, 9.9, null]}, "second": {"300 K": [0.23, 1.9, 11, null], "600 K": [0.19, 1.5, 10, null], "900 K": [0.42, 1.3, 9.2, null]}, "third": {"300 K": [0.17, 1.3, 7.7, null], "600 K": [0.14, 1.1, 6.9, null], "900 K": [0.32, 0.9, 5.9, null]}}, "undoped_seebeck_coefficient_microvolt_per_K": {"300 K": -294, "600 K": -172, "900 K": -115}, "undoped_seebeck_coefficient_with_scattering_by_density_of_states_microvolt_per_K": {"300 K": -623, "600 K": -326, "900 K": -215}, "undoped_seebeck_coefficient_by_axis_microvolt_per_K": {"best conducting": {"300 K": -67, "600 K": -3, "900 K": 44}, "second": {"300 K": -665, "600 K": -418, "900 K": -344}, "third": {"300 K": -422, "600 K": -241, "900 K": -176}}, "undoped_conductivity_over_relaxation_time_1e18_per_ohm_m_s": {"300 K": 0.0004, "600 K": 0.057, "900 K": 0.42}, "undoped_conductivity_over_relaxation_time_by_axis_1e18_per_ohm_m_s": {"best conducting": {"300 K": 0.00064, "600 K": 0.084, "900 K": 0.62}, "second": {"300 K": 0.0003, "600 K": 0.046, "900 K": 0.35}, "third": {"300 K": 0.00027, "600 K": 0.04, "900 K": 0.29}}, "undoped_carriers_of_each_sign_per_cm3": {"300 K": 1200000000000000.0, "600 K": 2.5e+17, "900 K": 2.5e+18}, "fermi_level_above_the_conduction_band_bottom_eV": {"300 K": [0.01, 0.12, 0.29, null], "600 K": [-0.06, 0.07, 0.27, null], "900 K": [-0.1, 0.01, 0.23, null]}, "conductivity_mass_in_electron_masses": {"300 K": [0.12, 0.16, 0.28, null], "600 K": [0.17, 0.2, 0.3, null], "900 K": [0.24, 0.25, 0.34, null]}, "seebeck_mass_in_electron_masses": {"300 K": [0.11, 0.16, 0.41, null], "600 K": [0.17, 0.22, 0.43, null], "900 K": [0.28, 0.3, 0.46, null]}, "highest_power_factor_over_relaxation_time_1e10_W_per_m_K2_s": {"300 K": 3.4, "600 K": 12, "900 K": 23}, "doping_at_that_power_factor_per_cm3": {"300 K": 2e+20, "600 K": 2e+20, "900 K": 3e+20}, "seebeck_coefficient_at_that_power_factor_microvolt_per_K": {"300 K": -48, "600 K": -84, "900 K": -108}, "with_a_coefficient_of_at_least_100_microvolt_per_K": {"highest_power_factor_over_relaxation_time_1e10_W_per_m_K2_s": {"300 K": 1.6, "600 K": 11}, "doping_at_that_power_factor_per_cm3": {"300 K": 9e+18, "600 K": 1e+20}, "seebeck_coefficient_at_that_power_factor_microvolt_per_K": {"300 K": -100, "600 K": -101}}, "gap_of_these_bands_eV": 0.39}, "ground_state": {"method": "r²SCAN+rVV10", "program": "dft", "energy_above_hull_meV_per_atom": 100, "magnetic_order": "none"}, "notes_on_the_results": {"notes": ["The bands are r²SCAN's, corrected by a fit to HSE06's own levels at 39 k-points. Near the edges the fit misses a point that is left out of it by about 7 meV, on average.", "The bands have a gap of 0.39 eV, against a gap of 0.03 eV in r²SCAN with spin–orbit coupling. HSE06 was made self-consistent on a thin k-mesh, which can widen a narrow gap by about 0.05 eV.", "Within 0.3 eV of their bottom, the conduction bands have minima at Γ (one valley), at the zone-boundary point k = (1, 0, −0.5) (one valley, 0.14 eV higher) and at the zone-boundary point k = (0, 1, 0) (one valley, 0.28 eV higher). Here k is in the reciprocal axes of the conventional cell. Valleys with a barrier of under 15 meV between them count as one.", "If the real crystal has a gap, even HSE06 may leave it too narrow or closed, since the structure was relaxed without one, which can move the bonds that set it.", "The undoped crystal's own electrons and holes change the coefficient by 10 μV/K or more up to 10¹⁸ per cm³ at 600 K and up to 10¹⁹ at 900 K, and the second set's often at heavier doping and lower temperature too. Those values hang on the gap, and on giving electrons and holes the same relaxation time.", "A null Seebeck coefficient at one doping is where the Fermi level would lie over 0.5 eV beyond the gap, which wasn't calculated.", "The highest power factor is sought among the dopings of 10¹⁷ to 10²¹ per cm³ that give the coefficient the carriers' own sign, and leave the Fermi level within 0.5 eV of the gap. At 300 and 600 K its coefficient is under 100 μV/K in size, so the carriers' own conduction of heat would leave a poor thermoelectric."]}, "run_times": {"this_property": ["r²SCAN single point (8 atoms, 36 k-points): 5 s on 4 vCPUs (Intel Xeon 6975P-C).", "r²SCAN single point (8 atoms, 384 k-points): 13 s on 16 vCPUs (AMD EPYC).", "r²SCAN single point with band energies (8 atoms, 180 k-points, bands at 289 k-points): 27 s on 16 vCPUs (AMD EPYC).", "r²SCAN single point with band energies (8 atoms, 180 k-points, bands at 30 k-points): 33 s on 4 vCPUs (AMD EPYC).", "r²SCAN+SOC single point with band energies, 8 runs (8 atoms, 245 k-points): from 31 s (bands at 8 k-points) to 71 s (bands at 116 k-points) on 16 vCPUs (AMD EPYC), summing to 7.5 min.", "Gaussian-process model of a hybrid's correction to the bands, 3 runs: 2 s each on 4 vCPUs (Intel Xeon), summing to 6 s.", "HSE06+SOC single point with band energies, 2 runs (8 atoms, 16 k-points, light settings): 2.5 min (bands at 13 k-points) and 2.8 min (bands at 18 k-points) on 16 vCPUs.", "BoltzTraP2, band interpolation and Boltzmann transport (8 atoms, 8 bands, 372 irreducible k-points): 18 s on 4 vCPUs (Intel Xeon).", "BoltzTraP2, band interpolation and search for valleys (8 atoms, 8 bands, 372 irreducible k-points): 17 s on 4 vCPUs (Intel Xeon).", "Together these used 3.7 vCPU-hours."]}}